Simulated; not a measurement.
{"formula": "YCuGa2", "space_group": "R-3m", "property": "orbital make-up of the electronic states", "method": {"name": "r²SCAN, with Löwdin's projections of the states", "program": "our DFT code", "known_error": "In our tests on 61 crystals, our DFT code and VASP agreed within 0.05 eV on a centre and 1 point on a share nine times in ten, but another choice of orbitals often changes a share by 10 to 60% of itself, and typically moves a centre by 0.1 eV, or by 0.3 for an early metal's d and 0.7 for a metal's p."}, "notes": ["Our DFT code projects the states on free atoms' orbitals, made orthogonal by Löwdin's method, and our own script averages over energy, so counts and shares are approximate.", "A shell's centre is the mean energy of the middle 80% of its filled states, over all its element's atoms, and its marks are the means around their 10% and 90% points. Its count includes its share of the bonds, so a formally empty shell has one too.", "Energies are from the Fermi level, and states are counted down to −12 eV, or −17 for Y 4d, Ga 4s and Ga 4p. A shell may have gaps between its marks, so its centre is a mean and needn't be a level. Weight in a distant band can pull a mark far out, and the centre too.", "Densities of states are of both spins, and are converged to about 5%, except beside narrow peaks and in dips. Those at the Fermi level are averaged over about 0.1 eV, so beside a steep edge they take in its tail.", "The rest of the states lies in shells that aren't named, such as most elements' outer s, or in no orbital, as between the atoms. Most metals' empty p shells aren't projected on, so their neighbours' counts and shares take in part of that weight.", "The d shell of Y is wide enough to take in part of the neighbours' states, so its weight in the filled states and at the Fermi level can be too high."], "values": {"filled_shells": {"Y 4d": {"electrons_per_atom": 2.0, "centre_eV": -2.06, "lower_mark_eV": -6.5, "upper_mark_eV": -0.3}, "Cu 3d": {"electrons_per_atom": 9.7, "centre_eV": -3.5, "lower_mark_eV": -4.3, "upper_mark_eV": -2.6}, "Ga 4s": {"electrons_per_atom": 1.1, "centre_eV": -6.53, "lower_mark_eV": -9.5, "upper_mark_eV": -2.2}, "Ga 4p": {"electrons_per_atom": 2.4, "centre_eV": -2.85, "lower_mark_eV": -7.3, "upper_mark_eV": -0.6}}, "states_at_the_fermi_level_per_eV_per_atom": 0.34, "mean_states_per_eV_per_atom_in_ranges_from_the_fermi_level": {"−1.5 to 0 eV": 0.56, "−0.3 to 0 eV": 0.36, "0 to 0.3 eV": 0.34, "0 to 1.5 eV": 0.31}, "shares_at_the_fermi_level_percent": {"Y 4d": 45, "Ga 4p": 40, "Cu 3d": 7, "Ga 4s": 3, "the rest": 5}, "states_at_the_fermi_level_per_eV_per_atom_of_its_element": {"Y 4d": 0.61, "Cu 3d": 0.092, "Ga 4s": 0.019, "Ga 4p": 0.27}}, "structure": {"cell": {"a": 4.099, "c": 15.376}, "sites": [["Y", "3a", 0, 0, 0], ["Cu", "3b", 0, 0, 0.5], ["Ga", "6c", 0, 0, 0.2129]], "relaxed_in": "r²SCAN", "starting_structure": "a calculated one from the Alexandria database"}, "ground_state": {"method": "r²SCAN", "program": "our DFT code", "energy_above_hull_meV_per_atom": 51, "magnetic_order": "none"}, "notes_on_the_results": {"notes": ["Within 1.5 eV of the Fermi level the density of states, per eV and atom and averaged over about 0.1 eV, is highest (0.81) at −0.95 eV. It stays above half of that from −1.93 to −0.38 eV, which reaches beyond those 1.5 eV. Within 1.5 eV of the Fermi level it is lowest (0.18) at the upper end of that range.", "The remaining notes are on the crystal's structure and ground state.", "The crystal lies 51 meV per atom above another structure of this formula, one built by analogy with a form of CeCuGa₂, in space group Cmcm."]}, "run_times": {"this_property": ["Our DFT code, r²SCAN single point with density of states (4 atoms, 10×10×10 k-mesh, 19×19×19 k-mesh for the density of states): 53 s on 4 vCPUs (Intel Xeon)."]}}